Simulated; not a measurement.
{"formula": "Sr5Ga2Bi6", "space_group": "Pbam", "property": "electric field gradients and quadrupole couplings", "method": {"name": "r²SCAN+rVV10", "program": "dft", "known_error": "In our tests on 74 crystals, 83 quadrupole couplings of various elements lay typically 10% from the measured ones, and within 25% four times in five, though small ones can be far off."}, "notes": ["The gradients are for atoms at rest. Vzz is the tensor's principal value of largest size. A coupling is the size of eQVzz/h, for the isotope's tabulated quadrupole moment Q (Stone, IAEA, INDC(NDS)-0833, 2021, and for Bi arXiv:2503.19488). A site's number counts its element's sites in the structure's order. The gradients are calculated with harder PAW data than usual, which can change the gradients at elements other than Bi by about a tenth.", "Spin–orbit coupling is left out, which can move the gradients at and beside Bi. In our tests it moved some heavy elements' by next to nothing, and Bi's in Bi₂Se₃ by over half."], "caution": "Some of these results are doubtful; see the notes after them.", "values": {"sites": {"Sr1": {"Vzz_1e21_V_per_m2": -2.32, "asymmetry": 0.59, "isotope": "87Sr", "quadrupole_coupling_size_MHz": 17.1, "highest_NQR_line_MHz": 2.77}, "Sr2": {"Vzz_1e21_V_per_m2": 1.55, "asymmetry": 0.87, "isotope": "87Sr", "quadrupole_coupling_size_MHz": 11.4, "highest_NQR_line_MHz": 1.78}, "Sr3": {"Vzz_1e21_V_per_m2": 3.56, "asymmetry": 0.42, "isotope": "87Sr", "quadrupole_coupling_size_MHz": 26.2, "highest_NQR_line_MHz": 4.31}, "Ga": {"Vzz_1e21_V_per_m2": 4.34, "asymmetry": 0.13, "isotope": "69Ga", "quadrupole_coupling_size_MHz": 18.0, "highest_NQR_line_MHz": 9.01}, "Bi1": {"Vzz_1e21_V_per_m2": -83.5, "asymmetry": 0.56, "Vzz_axis": "along a", "isotope": "209Bi", "quadrupole_coupling_size_MHz": 852, "highest_NQR_line_MHz": 138}, "Bi2": {"Vzz_1e21_V_per_m2": 88.5, "asymmetry": 0.81, "Vzz_axis": "along b (towards a neighbouring Bi)", "isotope": "209Bi", "quadrupole_coupling_size_MHz": 903, "highest_NQR_line_MHz": 142}, "Bi3": {"Vzz_1e21_V_per_m2": 56.7, "asymmetry": 0.35, "Vzz_axis": "towards a neighbouring Ga", "isotope": "209Bi", "quadrupole_coupling_size_MHz": 578, "highest_NQR_line_MHz": 95.5}}}, "structure": {"cell": {"a": 12.905, "b": 14.795, "c": 4.675}, "sites": [["Sr", "2a", 0, 0, 0], ["Sr", "4g", 0.0918, 0.2479, 0], ["Sr", "4g", 0.168, 0.5221, 0], ["Ga", "4h", 0.1743, 0.7096, 0.5], ["Bi", "4g", 0.1628, 0.8183, 0], ["Bi", "4h", 0.0178, 0.3988, 0.5], ["Bi", "4h", 0.1567, 0.0913, 0.5]], "relaxed_in": "r²SCAN+rVV10", "starting_structure": "a calculated one from the Alexandria database"}, "ground_state": {"method": "r²SCAN+rVV10", "program": "dft", "energy_above_hull_meV_per_atom": 12, "magnetic_order": "none"}, "notes_on_the_results": {"notes": ["By Löwdin's projections, Bi1's p orbital along the axis of Vzz holds 1.45 electrons, and the two across it 1.05 each on average; Bi2's p orbital along the axis of Vzz holds 0.92 electrons, and the two across it 1.32 each on average; Bi3's p orbital along the axis of Vzz holds 1.08 electrons, and the two across it 1.37 each on average. These counts move charge from anions to cations, so they compare only between sites with like neighbours, and to about 0.03 electron. In our tests such counts followed large changes of a gradient, but not always those of about 10%.", "At Sr1, Sr2, Sr3 and Ga, a coarser mesh of k-points may change the gradient by up to a quarter, or by 0.04 × 10²¹ V/m² where it is small.", "Where the asymmetry is near 1, Vzz's sign and axis say little.", "The remaining notes are on the crystal's structure and ground state.", "The ground state's bands, in r²SCAN+rVV10, touch or overlap only slightly, and that functional can close a real gap.", "Spin–orbit coupling takes the ground state's density of states at the Fermi level from 0.07 to 0.11 per eV per atom."]}, "run_times": {"this_property": ["r²SCAN+rVV10 single point with electric field gradients, 2 runs (26 atoms, 800 eV cutoff): 71 s (72 k-points) and 4.2 min (126 k-points) on 16 vCPUs.", "r²SCAN+rVV10 single point (26 atoms, 108 k-points): 31 s on 16 vCPUs (AMD EPYC).", "Together these used 94 vCPU-minutes."]}}